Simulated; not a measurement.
{"formula": "Mn3Rh4Al", "space_group": "Pmmm", "property": "Bader charges", "method": {"name": "r²SCAN, with Bader's analysis of the density", "program": "our DFT code", "known_error": "In our tests on over 100 crystals, our DFT code's and VASP's mean charges of an element differed by 0.01 e in the median, and by about 0.3 e at most, in perchlorates, where our DFT code's match a calculation with all the electrons."}, "notes": ["Sites are numbered by element in the order of the structure's list, and are given only where an element's atoms differ by 0.05 e or more.", "A Bader charge is not an oxidation state: in a salt it's usually smaller, and in an alloy it also counts how the atoms share the space.", "Our own script averages the atoms' charges, and gives any maximum of the density on a bond between two like atoms of a non-metal or metalloid to those atoms.", "Electrons between the atoms, as in an electride, count as an atom's unless the density has a maximum there.", "The remaining notes are on the crystal's structure and ground state.", "r²SCAN can give a metal moments that are too large, or that the real one lacks, and can choose the wrong order.", "r²SCAN's large moments on Mn made several metals' volumes over 5% too large in our tests."], "structure": {"cell": {"a": 3.037, "b": 4.248, "c": 8.54}, "sites": [["Mn", "1a", 0, 0, 0], ["Mn", "2r", 0, 0.5, 0.2487], ["Rh", "1f", 0.5, 0.5, 0], ["Rh", "1h", 0.5, 0.5, 0.5], ["Rh", "2s", 0.5, 0, 0.2579], ["Al", "1c", 0, 0, 0.5]], "relaxed_in": "r²SCAN", "starting_structure": "a calculated one from the Alexandria database"}, "values": {"mean_charges_e": {"Mn": 0.82, "Rh": -1.11, "Al": 1.98}, "charges_of_unlike_sites_e": {"Rh1": -0.85, "Rh2": -1.32, "Rh3": -1.15}, "mean_basin_volumes_Å3": {"Mn": 10.3, "Rh": 18.4, "Al": 5.5}}, "ground_state": {"method": "r²SCAN", "program": "our DFT code", "energy_above_hull_meV_per_atom": 0, "magnetic_order": "antiferromagnetic"}, "run_times": {"this_property": ["Our DFT code, r²SCAN single point with Bader charges (16 atoms, 384 k-points, spin-polarised): 64 s on 16 vCPUs (AMD EPYC)."]}}